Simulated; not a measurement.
{"material": "Ga(010) on GaN(10−10) (wurtzite structure)", "family": "metal films on covalent crystals", "design": {"metal": "Ga(010)", "substrate": "GaN(10-10)"}, "interface": "Ga(010) on GaN(10−10) (wurtzite structure)", "metal_structure": "α-gallium", "model": "A clean film on a clean face, at 0 K. It is strained to a common cell with at least six of its atoms to a layer, and never to a smaller one or a multiple of that, even where the two lattices match, so it usually meets the face at many different sites. The work of adhesion is the work to part them, or twice the metal's surface energy if that is less. The contact angle follows from it by the Young–Dupré equation.", "method": "r²SCAN+rVV10 with PAW at 450 eV, in the DFT code. The learned potential PET-MAD searched for the face's reconstruction and the film's placing, and DFT relaxed the lowest that it found, with the ceramic's lower half held and the film's outer layers rigid. There is no dipole correction. Each material's crystal and surface energy, and an insulator's band edges, were calculated once beforehand, and aren't among this design's timed runs.", "check_against_measurements": {"summary": "This method failed its check. The work of adhesion was compared with published wetting, mostly read at second hand. Nearly all is of liquid drops, whose works were divided by 0.78, the median ratio of the liquids' measured tensions to the calculated surface energies. On 27 pairs, changes were 0.65 J/m² off, where 0.45 was allowed and predicting none gives 0.61, and the values were 0.7 J/m² too high on average, perhaps because the measured faces were oxidised. Changes of metal on one crystal were 0.44 off, against 0.70, and changes of crystal 0.92, against 0.36. The angle was not scored, and the height and the barrier are unchecked. Only six of the listed crystals were compared, and no film of Sb, Bi or a compound.", "properties": {}}, "caution": "Some of these results are doubtful; see the notes after them.", "work_of_adhesion_J_per_m2": 1.95, "work_to_part_J_per_m2": 1.95, "work_to_part_before_sides_relax_J_per_m2": 2.87, "work_to_part_by_PET_MAD_J_per_m2": 1.73, "given_back_as_sides_relax_J_per_m2": {"film": 0.27, "ceramic": 0.64}, "contact_angle_degrees": 61, "metal_surface_energy_J_per_m2": 1.32, "ceramic_surface_energy_mean_of_both_faces_J_per_m2": 2.07, "first_layer_above_highest_ceramic_atom_angstrom": 2.0, "first_layer_to_nearest_ceramic_atom": {"Ga–Ga": {"least_angstrom": 2.41, "mean_angstrom": 2.67, "film_atoms": 10, "film_atoms_near_the_least": 7, "near_means_within_angstrom": 0.35}, "Ga–N": {"least_angstrom": 1.98, "mean_angstrom": 2.52, "film_atoms": 10, "film_atoms_near_the_least": 6, "near_means_within_angstrom": 0.35}}, "in_the_top_angstrom_of_a_cell_of_the_bare_face": "2 N and 2 Ga", "area_angstrom2": 98.6, "film_principal_strains": [0.0041, -0.0198], "angle_as_laid_between_film_shortest_in_plane_bond_and_face_shortest_repeat_degrees": 11.3, "k_mesh": [4, 2, 1], "electron_barrier_with_HSE06_edges_eV": 1.22, "ceramic_HSE06_gap_on_its_mesh_eV": 3.25, "barrier_range_over_the_middle_atoms_eV": 0.53, "barrier_definition": "The bulk's HSE06 conduction edge, lined up on the electrostatic potential at the slab's middle atoms, less the slab's r²SCAN+rVV10 Fermi level. The range is the span of those atoms' line-ups. That span is between single sites of a thin, relaxed slab, and isn't the mean's error. In 173 test designs the innermost atoms alone moved the mean by at most about 0.25 eV.", "bulk_HSE06_and_r2SCAN_edges_seconds_on_16_CPUs": 12, "crystals": ["Ga is indexed in Cmce, with a = 4.461 Å, b = 7.564 Å, c = 4.491 Å, as DFT relaxed it."], "structure_relaxed_by_PET_MAD": {"cell_angstrom": [[-6.352, 0.0, 0.0], [-3.176, -15.518, 0.0], [0.0, 0.0, 28.619]], "elements": ["Ga", "Ga", "Ga", "Ga", "Ga", "Ga", "N", "N", "N", "N", "N", "N", "Ga", "Ga", "Ga", "Ga", "Ga", "Ga", "N", "N", "N", "N", "N", "N", "Ga", "Ga", "Ga", "Ga", "Ga", "Ga", "N", "N", "N", "N", "N", "N", "Ga", "Ga", "Ga", "Ga", "Ga", "Ga", "N", "N", "N", "N", "N", "N", "Ga", "Ga", "Ga", "Ga", "Ga", "Ga", "N", "N", "N", "N", "N", "N", "Ga", "Ga", "Ga", "Ga", "Ga", "Ga", "N", "N", "N", "N", "N", "N", "Ga", "Ga", "Ga", "Ga", "Ga", "Ga", "Ga", "Ga", "Ga", "Ga", "Ga", "Ga", "Ga", "Ga", "Ga", "Ga", "Ga", "Ga", "Ga", "Ga", "Ga", "Ga", "Ga", "Ga", "Ga", "Ga", "Ga", "Ga", "Ga", "Ga", "Ga", "Ga", "Ga", "Ga", "Ga", "Ga", "Ga", "Ga", "Ga", "Ga", "Ga", "Ga", "Ga", "Ga", "Ga", "Ga", "Ga", "Ga", "Ga", "Ga", "Ga", "Ga", "Ga", "Ga", "Ga", "Ga", "Ga", "Ga", "Ga", "Ga"], "positions_angstrom": [[-6.354, -10.187, 5.717], [-6.354, -5.014, 5.717], [-3.177, -10.187, 5.717], [-3.177, -5.014, 5.717], [-6.354, -15.36, 5.717], [-3.177, -15.36, 5.717], [-6.354, -8.393, 5.5], [-6.354, -3.22, 5.5], [-3.178, -8.393, 5.5], [-3.178, -3.22, 5.5], [-6.354, -13.566, 5.5], [-3.178, -13.566, 5.5], [-4.766, -7.775, 6.298], [-4.766, -2.602, 6.298], [-7.942, -7.775, 6.298], [-1.59, -2.602, 6.298], [-4.766, -12.948, 6.298], [-7.942, -12.948, 6.298], [-4.765, -5.833, 6.34], [-4.765, -0.661, 6.34], [-1.589, -5.833, 6.34], [-1.589, -0.661, 6.34], [-4.765, -11.006, 6.34], [-7.942, -11.006, 6.34], [-4.764, -10.337, 8.232], [-4.764, -5.164, 8.232], [-7.941, -10.337, 8.232], [-1.588, -5.164, 8.232], [-4.764, -15.51, 8.232], [-7.941, -15.51, 8.232], [-4.764, -8.388, 8.232], [-4.764, -3.215, 8.232], [-7.941, -8.388, 8.232], [-1.588, -3.215, 8.232], [-4.764, -13.561, 8.232], [-7.941, -13.561, 8.232], [-6.352, -7.775, 9.115], [-6.354, -2.573, 9.092], [-3.176, -7.779, 9.118], [-3.174, -2.561, 9.08], [-6.352, -12.948, 9.122], [-3.177, -12.951, 9.128], [-6.352, -5.823, 9.097], [-6.353, -0.628, 9.167], [-3.178, -5.831, 9.08], [-3.177, -0.621, 9.18], [-6.353, -10.98, 9.175], [-3.177, -10.982, 9.164], [-6.356, -10.301, 11.036], [-6.351, -5.161, 10.918], [-3.178, -10.3, 11.008], [-3.182, -5.159, 10.882], [-3.183, -0.039, 11.098], [-6.355, -0.042, 11.062], [-6.35, -8.359, 10.976], [-6.355, -3.226, 10.926], [-3.179, -8.354, 11.0], [-3.168, -3.221, 10.897], [-6.352, -13.599, 10.962], [-3.187, -13.6, 10.984], [-4.771, -7.666, 11.903], [-4.751, -2.692, 11.825], [-1.587, -7.679, 11.889], [-1.593, -2.704, 11.868], [-4.772, -12.934, 11.894], [-7.942, -12.957, 11.869], [-4.756, -5.71, 11.85], [-4.783, -0.744, 12.016], [-1.602, -5.716, 11.816], [-1.58, -0.752, 12.012], [-4.758, -10.948, 11.98], [-7.955, -10.96, 11.964], [-8.121, -10.762, 13.914], [-4.98, -7.8, 14.326], [-11.261, -20.249, 13.582], [-8.184, -16.621, 13.978], [-5.028, -13.686, 14.18], [-7.711, -13.457, 14.223], [-4.586, -10.382, 13.858], [-7.609, -7.446, 14.27], [-7.784, -20.143, 13.568], [-10.912, -16.298, 13.976], [-6.548, -9.372, 15.582], [-3.306, -6.031, 15.424], [-9.817, -18.43, 15.298], [-6.537, -15.354, 15.526], [-9.731, -12.174, 15.518], [-6.17, -11.854, 15.568], [-9.312, -8.808, 15.564], [-9.396, -21.083, 15.463], [-6.246, -18.021, 15.387], [-9.423, -14.78, 15.585], [-6.648, -12.372, 17.912], [-9.825, -9.269, 17.912], [-6.648, -6.165, 17.912], [-6.648, -18.58, 17.912], [-9.825, -15.476, 17.912], [-9.285, -11.844, 17.912], [-6.108, -8.741, 17.912], [-12.461, -21.155, 17.912], [-9.285, -18.052, 17.912], [-6.108, -14.948, 17.912], [-5.06, -10.82, 19.337], [-8.237, -7.717, 19.337], [-8.237, -20.131, 19.337], [-11.413, -17.028, 19.337], [-8.237, -13.924, 19.337], [-7.696, -10.293, 19.337], [-4.52, -7.189, 19.337], [-10.873, -19.604, 19.337], [-7.696, -16.5, 19.337], [-10.873, -13.396, 19.337], [-8.237, -10.82, 21.694], [-5.06, -7.717, 21.694], [-11.413, -20.131, 21.694], [-8.237, -17.028, 21.694], [-5.06, -13.924, 21.694], [-7.696, -13.396, 21.694], [-4.52, -10.293, 21.694], [-7.696, -7.189, 21.694], [-7.696, -19.604, 21.694], [-10.873, -16.5, 21.694], [-6.648, -9.269, 23.119], [-3.472, -6.165, 23.119], [-9.825, -18.58, 23.119], [-6.648, -15.476, 23.119], [-9.825, -12.372, 23.119], [-6.108, -11.844, 23.119], [-9.285, -8.741, 23.119], [-9.285, -21.155, 23.119], [-6.108, -18.052, 23.119], [-9.285, -14.948, 23.119]]}, "structure_relaxed_by_DFT": {"cell_angstrom": [[-6.352, 0.0, 0.0], [-3.176, -15.518, 0.0], [0.0, 0.0, 28.619]], "elements": ["Ga", "Ga", "Ga", "Ga", "Ga", "Ga", "N", "N", "N", "N", "N", "N", "Ga", "Ga", "Ga", "Ga", "Ga", "Ga", "N", "N", "N", "N", "N", "N", "Ga", "Ga", "Ga", "Ga", "Ga", "Ga", "N", "N", "N", "N", "N", "N", "Ga", "Ga", "Ga", "Ga", "Ga", "Ga", "N", "N", "N", "N", "N", "N", "Ga", "Ga", "Ga", "Ga", "Ga", "Ga", "N", "N", "N", "N", "N", "N", "Ga", "Ga", "Ga", "Ga", "Ga", "Ga", "N", "N", "N", "N", "N", "N", "Ga", "Ga", "Ga", "Ga", "Ga", "Ga", "Ga", "Ga", "Ga", "Ga", "Ga", "Ga", "Ga", "Ga", "Ga", "Ga", "Ga", "Ga", "Ga", "Ga", "Ga", "Ga", "Ga", "Ga", "Ga", "Ga", "Ga", "Ga", "Ga", "Ga", "Ga", "Ga", "Ga", "Ga", "Ga", "Ga", "Ga", "Ga", "Ga", "Ga", "Ga", "Ga", "Ga", "Ga", "Ga", "Ga", "Ga", "Ga", "Ga", "Ga", "Ga", "Ga", "Ga", "Ga", "Ga", "Ga", "Ga", "Ga", "Ga", "Ga"], "positions_angstrom": [[-6.354, -10.187, 5.717], [-6.354, -5.014, 5.717], [-3.177, -10.187, 5.717], [-3.177, -5.014, 5.717], [-6.354, -15.36, 5.717], [-3.177, -15.36, 5.717], [-6.354, -8.393, 5.5], [-6.354, -3.22, 5.5], [-3.178, -8.393, 5.5], [-3.178, -3.22, 5.5], [-6.354, -13.566, 5.5], [-3.178, -13.566, 5.5], [-4.766, -7.775, 6.298], [-4.766, -2.602, 6.298], [-7.942, -7.775, 6.298], [-1.59, -2.602, 6.298], [-4.766, -12.948, 6.298], [-7.942, -12.948, 6.298], [-4.765, -5.833, 6.34], [-4.765, -0.661, 6.34], [-1.589, -5.833, 6.34], [-1.589, -0.661, 6.34], [-4.765, -11.006, 6.34], [-7.942, -11.006, 6.34], [-4.764, -10.337, 8.232], [-4.764, -5.164, 8.232], [-7.941, -10.337, 8.232], [-1.588, -5.164, 8.232], [-4.764, -15.51, 8.232], [-7.941, -15.51, 8.232], [-4.764, -8.388, 8.232], [-4.764, -3.215, 8.232], [-7.941, -8.388, 8.232], [-1.588, -3.215, 8.232], [-4.764, -13.561, 8.232], [-7.941, -13.561, 8.232], [-6.352, -7.777, 9.122], [-6.354, -2.578, 9.097], [-3.176, -7.782, 9.127], [-3.173, -2.564, 9.086], [-6.352, -12.95, 9.129], [-3.178, -12.954, 9.135], [-6.352, -5.824, 9.087], [-6.354, -0.632, 9.15], [-3.178, -5.832, 9.067], [-3.178, -0.624, 9.165], [-6.353, -10.982, 9.157], [-3.177, -10.986, 9.142], [-6.353, -10.302, 11.025], [-6.349, -5.169, 10.918], [-3.177, -10.305, 10.989], [-3.179, -5.168, 10.873], [-3.186, -0.038, 11.084], [-6.359, -0.044, 11.046], [-6.346, -8.36, 10.969], [-6.353, -3.236, 10.917], [-3.174, -8.359, 10.992], [-3.162, -3.229, 10.893], [-6.353, -13.607, 10.951], [-3.186, -13.609, 10.976], [-4.767, -7.681, 11.923], [-4.749, -2.696, 11.816], [-1.581, -7.696, 11.912], [-1.586, -2.71, 11.868], [-4.774, -12.958, 11.91], [-7.94, -12.976, 11.884], [-4.751, -5.722, 11.826], [-4.788, -0.749, 11.977], [-1.602, -5.723, 11.795], [-1.588, -0.757, 11.966], [-4.755, -10.972, 11.928], [-7.953, -10.972, 11.914], [-8.138, -10.758, 13.868], [-4.958, -7.921, 14.332], [-11.283, -20.294, 13.58], [-8.231, -16.622, 13.947], [-5.042, -13.697, 14.193], [-7.717, -13.405, 14.244], [-4.57, -10.408, 13.813], [-7.548, -7.402, 14.282], [-7.759, -20.16, 13.538], [-10.945, -16.236, 13.938], [-6.631, -9.389, 15.584], [-3.361, -6.056, 15.412], [-9.917, -18.423, 15.186], [-6.613, -15.36, 15.508], [-9.761, -12.152, 15.498], [-6.147, -11.813, 15.553], [-9.242, -8.788, 15.564], [-9.311, -21.042, 15.453], [-6.233, -18.008, 15.347], [-9.41, -14.771, 15.567], [-6.648, -12.376, 17.884], [-9.824, -9.272, 17.884], [-6.648, -6.168, 17.884], [-6.648, -18.583, 17.884], [-9.824, -15.479, 17.884], [-9.284, -11.848, 17.884], [-6.108, -8.744, 17.884], [-12.46, -21.159, 17.884], [-9.284, -18.055, 17.884], [-6.108, -14.952, 17.884], [-5.06, -10.824, 19.309], [-8.236, -7.72, 19.309], [-8.236, -20.135, 19.309], [-11.412, -17.031, 19.309], [-8.236, -13.927, 19.309], [-7.696, -10.296, 19.309], [-4.519, -7.192, 19.309], [-10.872, -19.607, 19.309], [-7.696, -16.503, 19.309], [-10.872, -13.4, 19.309], [-8.236, -10.824, 21.666], [-5.06, -7.72, 21.666], [-11.412, -20.135, 21.666], [-8.236, -17.031, 21.666], [-5.06, -13.928, 21.666], [-7.696, -13.4, 21.666], [-4.52, -10.296, 21.666], [-7.696, -7.192, 21.666], [-7.696, -19.607, 21.666], [-10.872, -16.503, 21.666], [-6.648, -9.272, 23.09], [-3.471, -6.168, 23.09], [-9.824, -18.583, 23.09], [-6.648, -15.479, 23.09], [-9.824, -12.376, 23.09], [-6.108, -11.848, 23.09], [-9.284, -8.744, 23.09], [-9.284, -21.159, 23.09], [-6.108, -18.055, 23.09], [-9.284, -14.952, 23.09]]}, "notes_on_the_results": {"warnings": ["Ga(010) is a costly face of α-Ga (1.32 J/m², against 0.75 for (100) by the same method), so it overstates how strongly gallium can hold."]}, "run_times": ["search of a film's placings with PET-MAD (132 atoms): 92 s on 16 vCPUs (AMD EPYC).", "r²SCAN+rVV10 relaxation of a slab, 5 runs (60 to 132 atoms): 72 to 2,531 s each on 16 vCPUs (Intel Xeon).", "r²SCAN+rVV10 levels of a slab (132 atoms): 169 s on 16 vCPUs (Intel Xeon)."]}